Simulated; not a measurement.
{"material": "amorphous SiO₂/largely crystalline HfO₂ with an oxide layer of 50% Sc and 50% Ta, at 10.9×10¹⁴ cations/cm²", "family": "thinner and thicker dipole layers between amorphous silica and largely crystalline hafnia", "design": {"dopant": "Ta", "codopant": "Sc", "share": 50, "cations": 12}, "added_cations_1e14_per_cm2": {"Sc": 5.44, "Ta": 5.44}, "method": "Learned potentials made this structure. NEP89 quenched the two films, and PET-MAD relaxed them, and then, with every mass set to 25 u, melted the middle of the stack at 5000 K, held it at 3200 K for 4.5 ps, cooled it to 1400 K in 9 ps and then to 100 K, and relaxed it. r²SCAN at 500 eV (PAW, Γ point, dipole correction) then relaxed it for up to 12 steps, towards 0.12 eV/Å. Atoms tagged 0 stayed where the potentials put them, and those tagged 2 moved as one body. The undoped stacks' and crystalline oxides' values were calculated beforehand in the DFT code, with the same PAW files. A threshold shift is the vacuum step of a blank, which is the same stack with a layer of HfO₂, less this stack's. The blank's layer has as many cations as this one. What HSE06 adds to the blank is taken from a blank with eight. No cell was tested for whether bonds still join the silica to the hafnia.", "check_against_measurements": "At this dose the method failed its check. With La, Al and Y, mean shifts from the blank were 0.37 V off, where predicting no shift gives 0.29, though the three came out in the measured order. From the stack with no layer, which wasn't the check's zero, they were 0.20 V off. The measured values were interpolated or scaled from other doses, and the other elements and quantities are unchecked at this one. Measured with Sc alone, in other stacks: −0.05 V for a whole film of its oxide, with fixed charge taken out (Adachi et al., ECS Transactions 11(4), 157, 2007). Measured with Ta alone, in other stacks: about +0.1 V from a cap of unknown dose (Sato et al., VLSI Symposium 2008).", "limits": "There is no silicon channel, gate metal or fixed charge, and the layer was put at the interface by hand. The potentials have no explicit long-range electrostatics. PET-MAD's energies favour large dipoles more than r²SCAN's do, so it probably exaggerates differences between layers. The slab's free faces can set its gap. The melt's height is fixed by an assumed volume for each oxide, which the added thickness mostly repeats.", "note": "This is one small glass. Its step scatters from glass to glass by 0.6 to 1.2 V, depending on the layer, so only the mean of many is a prediction. A state's shares are as the DFT code divides it among the atoms, and another division would give other shares.", "zero_of_the_shifts": "The blank only adds HfO₂ to HfO₂, which should shift nothing, yet its vacuum step lies 0.41 ± 0.05 V from that of the stack with no layer, for an unknown cause. So the zero of these shifts is unsure by about that much, and those from the blank were mostly more negative than the measured ones. This layer's mean shift is negative from the blank and positive from the stack with no layer, so the calculation doesn't show which way it moves a threshold.", "threshold_shift_of_all_cells_V": {"mean": -0.111, "standard_error": 0.075, "cells": 128, "mean_from_the_stack_with_no_layer": 0.299}, "r2SCAN": {"vacuum_step_hafnia_less_silica_eV": -0.927, "slab_gap_eV": 4.035, "highest_filled_state_shares": {"O": 0.95, "Si": 0.0, "Hf": 0.04, "Sc": 0.01, "Ta": 0.0}, "lowest_empty_state_shares": {"O": 0.34, "Si": 0.03, "Hf": 0.0, "Sc": 0.0, "Ta": 0.62}, "threshold_shift_V": -0.482, "largest_force_left_eV_per_angstrom": 0.06, "dopants": {"Sc": {"effective_coordination_number": 5.15, "oxygen_bond_angstrom": 2.085, "share_of_its_oxygens_on_Si": 0.19, "share_of_its_oxygens_on_Hf": 0.62}, "Ta": {"effective_coordination_number": 4.96, "oxygen_bond_angstrom": 1.933, "share_of_its_oxygens_on_Si": 0.31, "share_of_its_oxygens_on_Hf": 0.45}}, "Si_O_Si_bridges": 40, "oxygens_on_one_Si": 16, "O_O_bonds": 0}, "structure_from_the_learned_potentials": {"cell_angstrom": [10.5, 10.5, 31.0], "elements": "O O Si O O O O O O O Si O O O Si Si O O Si Si O O Si Si O O Si O Si Si O Si Si Si Si Si O Si Si O Si O Si O O O O O Si O O O O O O Si O O O O O O O Si O O Si O O O O O Hf O O Hf O O O O O Hf Hf Hf O Hf O O O O Hf O O O Hf O O Hf Hf O O O O O O O Hf O O O Hf Hf Hf O O O O O O O O Hf O O O Hf Hf Hf O Hf O Hf O O Hf O O O O Hf Hf Hf O O O Sc Ta O O O Sc O Sc O Ta O O Ta O O O O O O Ta Ta O Ta O O O O Sc Sc O O O Sc O O", "tags": "010111010010110100001001011111000111000000000101000011110111110111111000211212212211112222212211112211211212211121122121221121121222211211221221111111111111111111111111111111111111", "positions_angstrom": [[8.918, 8.432, 8.553], [3.448, 0.362, 12.316], [9.775, 1.052, 7.319], [8.091, 10.28, 10.277], [9.923, 8.463, 11.117], [5.854, 0.234, 11.359], [4.837, 8.443, 8.151], [8.956, 6.294, 12.272], [6.283, 1.078, 8.767], [0.777, 1.049, 6.732], [6.227, 9.153, 15.018], [5.702, 6.305, 5.722], [1.12, 10.489, 10.802], [4.417, 6.602, 10.043], [7.134, 6.383, 6.595], [2.544, 9.962, 11.343], [3.78, 4.45, 5.467], [2.109, 9.531, 5.607], [1.842, 8.138, 6.448], [5.511, 2.351, 8.121], [6.287, 6.82, 12.709], [2.535, 3.349, 7.421], [4.111, 5.93, 6.118], [7.879, 3.824, 10.545], [6.579, 3.515, 7.898], [2.057, 8.707, 12.249], [0.537, 1.332, 10.142], [7.986, 4.097, 16.896], [9.22, 4.794, 12.978], [8.653, 8.768, 10.115], [4.159, 5.885, 7.742], [8.142, 3.76, 7.62], [2.794, 3.078, 8.99], [4.555, 3.183, 17.392], [3.198, 5.741, 10.785], [0.882, 2.991, 12.798], [8.94, 2.442, 7.02], [2.239, 0.499, 6.305], [9.228, 8.556, 6.962], [8.087, 7.658, 6.193], [5.133, 6.892, 8.585], [8.111, 5.044, 6.595], [3.501, 2.99, 6.157], [4.367, 2.756, 9.19], [4.866, 2.257, 6.647], [0.293, 2.316, 11.403], [2.849, 6.98, 5.799], [6.968, 5.15, 10.81], [3.508, 9.333, 8.48], [3.264, 0.193, 7.586], [6.653, 6.576, 8.137], [2.259, 8.384, 8.017], [7.49, 7.752, 10.599], [0.257, 2.155, 14.083], [3.075, 2.227, 20.207], [5.032, 0.517, 12.724], [0.204, 7.961, 6.505], [2.715, 4.415, 9.963], [7.194, 2.377, 10.625], [5.353, 9.932, 13.896], [5.29, 1.988, 13.278], [2.458, 3.099, 12.915], [8.663, 4.085, 9.131], [6.866, 0.84, 10.269], [3.455, 9.597, 10.056], [8.788, 3.745, 11.846], [7.389, 6.513, 11.61], [1.801, 1.939, 9.38], [9.952, 10.053, 19.891], [9.102, 10.183, 6.71], [2.8, 1.732, 5.374], [9.939, 0.973, 8.939], [10.285, 7.894, 25.199], [3.589, 7.475, 20.162], [6.897, 2.076, 20.231], [6.784, 2.646, 25.202], [1.551, 4.735, 21.808], [1.537, 3.94, 25.573], [3.284, 1.171, 23.812], [3.192, 6.459, 14.98], [10.283, 9.146, 23.616], [3.285, 2.645, 25.199], [7.129, 3.332, 18.498], [6.786, 3.574, 21.646], [3.406, 4.982, 19.931], [8.841, 1.207, 20.252], [8.535, 1.501, 25.626], [3.284, 6.422, 23.814], [6.786, 6.421, 23.813], [8.533, 9.19, 25.574], [8.535, 5.309, 24.101], [5.071, 7.69, 18.015], [10.286, 6.424, 23.81], [1.534, 1.499, 25.624], [0.037, 8.747, 21.355], [1.262, 0.869, 17.811], [8.696, 2.689, 21.742], [10.157, 4.051, 21.161], [3.285, 7.895, 25.201], [5.034, 1.499, 25.625], [1.511, 10.152, 21.919], [0.403, 3.124, 16.862], [10.284, 1.172, 23.813], [5.018, 10.068, 21.902], [0.113, 6.158, 16.514], [5.035, 6.749, 25.626], [3.479, 3.812, 21.535], [6.784, 9.145, 23.617], [10.284, 3.896, 23.619], [1.631, 7.549, 21.739], [6.91, 9.098, 21.528], [6.847, 8.551, 18.315], [6.786, 7.894, 25.2], [10.166, 6.294, 20.417], [8.662, 9.311, 17.665], [5.03, 3.94, 25.574], [8.531, 3.941, 25.576], [0.112, 2.255, 20.227], [6.785, 1.172, 23.814], [8.369, 10.455, 21.918], [8.537, 6.749, 25.626], [5.034, 0.059, 24.101], [8.385, 5.142, 21.95], [8.846, 4.291, 19.416], [3.284, 3.895, 23.616], [1.638, 2.599, 18.806], [4.916, 1.084, 20.175], [1.533, 0.059, 24.098], [5.074, 4.986, 22.042], [5.034, 5.309, 24.101], [5.034, 9.189, 25.574], [8.533, 0.06, 24.1], [6.784, 3.894, 23.618], [5.024, 2.417, 21.756], [3.123, 9.031, 21.454], [1.533, 9.19, 25.572], [6.629, 4.852, 20.013], [8.598, 7.895, 21.433], [3.285, 9.144, 23.616], [10.285, 2.645, 25.202], [1.765, 6.289, 19.95], [1.534, 5.31, 24.101], [1.533, 6.749, 25.626], [1.22, 8.349, 19.364], [0.321, 4.542, 13.028], [4.998, 6.065, 19.347], [1.679, 7.009, 16.031], [2.613, 1.582, 15.313], [2.991, 3.303, 17.517], [1.696, 6.427, 11.039], [3.88, 2.857, 14.261], [6.271, 9.751, 16.614], [0.204, 9.625, 18.021], [7.725, 1.743, 15.416], [4.79, 6.313, 13.855], [0.873, 4.493, 19.165], [6.608, 10.017, 19.721], [8.211, 0.212, 16.289], [2.455, 6.578, 17.799], [5.637, 7.656, 15.041], [7.818, 9.489, 14.803], [1.754, 8.776, 16.669], [8.07, 6.856, 18.469], [10.113, 0.137, 15.99], [8.202, 6.279, 20.257], [0.875, 1.633, 15.819], [3.615, 10.06, 19.692], [0.658, 7.464, 12.218], [3.784, 5.738, 12.31], [6.458, 7.427, 20.345], [0.737, 7.266, 14.051], [5.251, 2.059, 18.396], [7.004, 3.574, 15.191], [3.207, 8.488, 18.342], [8.354, 4.64, 14.274], [5.404, 4.495, 17.888], [8.293, 1.507, 18.164], [9.844, 4.686, 17.554], [5.33, 4.666, 14.345], [5.124, 2.797, 15.948]]}, "structure_after_r2SCAN": {"cell_angstrom": [10.5, 10.5, 31.0], "elements": "O O Si O O O O O O O Si O O O Si Si O O Si Si O O Si Si O O Si O Si Si O Si Si Si Si Si O Si Si O Si O Si O O O O O Si O O O O O O Si O O O O O O O Si O O Si O O O O O Hf O O Hf O O O O O Hf Hf Hf O Hf O O O O Hf O O O Hf O O Hf Hf O O O O O O O Hf O O O Hf Hf Hf O O O O O O O O Hf O O O Hf Hf Hf O Hf O Hf O O Hf O O O O Hf Hf Hf O O O Sc Ta O O O Sc O Sc O Ta O O Ta O O O O O O Ta Ta O Ta O O O O Sc Sc O O O Sc O O", "tags": "010111010010110100001001011111000111000000000101000011110111110111111000211212212211112222212211112211211212211121122121221121121222211211221221111111111111111111111111111111111111", "positions_angstrom": [[8.918, 8.432, 8.553], [3.397, 0.446, 12.248], [9.775, 1.052, 7.319], [8.092, 10.29, 10.258], [9.848, 8.447, 11.077], [5.812, 0.146, 11.259], [4.837, 8.443, 8.151], [8.745, 6.303, 12.274], [6.283, 1.078, 8.767], [0.777, 1.049, 6.732], [5.996, 8.918, 14.819], [5.702, 6.305, 5.722], [1.029, 10.578, 10.898], [4.375, 6.621, 10.02], [7.134, 6.383, 6.595], [2.464, 10.001, 11.337], [3.78, 4.45, 5.467], [2.109, 9.531, 5.607], [1.842, 8.138, 6.448], [5.511, 2.351, 8.121], [6.062, 6.718, 12.61], [2.535, 3.349, 7.421], [4.111, 5.93, 6.118], [7.814, 3.832, 10.514], [6.579, 3.515, 7.898], [2.004, 8.715, 12.223], [0.511, 1.385, 10.116], [7.595, 3.677, 16.61], [9.026, 4.832, 13.007], [8.574, 8.757, 10.098], [4.159, 5.885, 7.742], [8.142, 3.76, 7.62], [2.794, 3.078, 8.99], [4.169, 2.874, 17.107], [3.095, 5.78, 10.664], [0.667, 3.04, 12.695], [8.94, 2.442, 7.02], [2.239, 0.499, 6.305], [9.228, 8.556, 6.962], [8.087, 7.658, 6.193], [5.133, 6.892, 8.585], [8.111, 5.044, 6.595], [3.501, 2.99, 6.157], [4.367, 2.756, 9.19], [4.866, 2.257, 6.647], [0.138, 2.471, 11.234], [2.849, 6.98, 5.799], [6.88, 5.155, 10.691], [3.508, 9.333, 8.48], [3.264, 0.193, 7.586], [6.653, 6.576, 8.137], [2.259, 8.384, 8.017], [7.375, 7.778, 10.579], [0.005, 2.102, 13.871], [2.676, 1.847, 19.884], [5.005, 0.417, 12.621], [0.204, 7.961, 6.505], [2.648, 4.431, 9.889], [7.15, 2.368, 10.614], [5.137, 9.732, 13.711], [5.325, 1.866, 13.21], [2.248, 3.111, 12.789], [8.663, 4.085, 9.131], [6.858, 0.83, 10.253], [3.362, 9.607, 10.05], [8.62, 3.766, 11.877], [7.227, 6.503, 11.559], [1.843, 1.9, 9.396], [9.557, 9.633, 19.613], [9.102, 10.183, 6.71], [2.8, 1.732, 5.374], [9.939, 0.973, 8.939], [9.876, 7.411, 24.89], [3.252, 7.105, 19.87], [6.515, 1.684, 19.885], [6.376, 2.163, 24.893], [1.143, 4.271, 21.51], [1.129, 3.456, 25.265], [2.876, 0.688, 23.503], [2.961, 6.111, 14.852], [9.874, 8.662, 23.307], [2.876, 2.162, 24.891], [6.718, 2.997, 18.196], [6.387, 3.16, 21.331], [3.029, 4.598, 19.648], [8.428, 0.773, 19.965], [8.126, 1.017, 25.317], [2.876, 5.939, 23.505], [6.377, 5.938, 23.505], [8.124, 8.706, 25.265], [8.126, 4.826, 23.792], [4.779, 7.379, 17.73], [9.877, 5.94, 23.501], [1.125, 1.015, 25.315], [-0.344, 8.263, 21.032], [0.955, 0.544, 17.504], [8.301, 2.265, 21.419], [9.756, 3.635, 20.838], [2.876, 7.412, 24.892], [4.626, 1.016, 25.316], [1.1, 9.706, 21.618], [0.003, 2.779, 16.625], [9.875, 0.689, 23.504], [4.623, 9.647, 21.593], [-0.159, 5.793, 16.209], [4.627, 6.266, 25.317], [3.076, 3.398, 21.227], [6.375, 8.661, 23.308], [9.875, 3.413, 23.31], [1.28, 7.105, 21.448], [6.503, 8.685, 21.219], [6.585, 8.197, 17.978], [6.377, 7.411, 24.892], [9.791, 5.976, 20.123], [8.418, 8.919, 17.315], [4.622, 3.457, 25.265], [8.123, 3.458, 25.267], [-0.31, 1.872, 19.858], [6.376, 0.689, 23.505], [7.936, 10.05, 21.619], [8.128, 6.265, 25.317], [4.626, -0.424, 23.792], [7.997, 4.716, 21.632], [8.456, 3.937, 19.105], [2.876, 3.412, 23.307], [1.244, 2.276, 18.494], [4.521, 0.708, 19.859], [1.125, -0.424, 23.79], [4.682, 4.546, 21.74], [4.626, 4.826, 23.792], [4.625, 8.706, 25.265], [8.124, -0.423, 23.792], [6.376, 3.411, 23.309], [4.634, 1.998, 21.437], [2.721, 8.626, 21.153], [1.124, 8.706, 25.263], [6.234, 4.467, 19.718], [8.193, 7.49, 21.149], [2.876, 8.66, 23.308], [9.876, 2.162, 24.893], [1.402, 5.91, 19.634], [1.125, 4.826, 23.792], [1.125, 6.266, 25.317], [0.883, 7.997, 19.117], [0.139, 4.589, 13.008], [4.616, 5.717, 19.042], [1.404, 6.676, 15.809], [2.318, 1.234, 14.984], [2.599, 2.97, 17.155], [1.606, 6.51, 10.816], [3.631, 2.52, 14.043], [6.017, 9.546, 16.389], [-0.09, 9.274, 17.765], [7.551, 1.431, 15.028], [4.583, 6.091, 13.758], [0.47, 4.16, 18.857], [6.302, 9.623, 19.406], [7.956, -0.029, 16.049], [2.152, 6.224, 17.583], [5.358, 7.449, 14.943], [7.569, 9.173, 14.568], [1.477, 8.439, 16.459], [7.733, 6.45, 18.159], [9.847, -0.142, 15.644], [7.814, 5.894, 19.962], [0.584, 1.34, 15.542], [3.244, 9.69, 19.391], [0.611, 7.466, 12.1], [3.552, 5.699, 12.205], [6.093, 7.017, 20.044], [0.593, 7.192, 13.915], [4.827, 1.74, 18.114], [6.739, 3.218, 14.789], [2.922, 8.152, 18.066], [8.132, 4.573, 14.268], [4.998, 4.188, 17.611], [7.92, 1.092, 17.81], [9.427, 4.373, 17.235], [5.112, 4.411, 14.111], [4.846, 2.503, 15.705]]}, "run_times": ["melt and quench of 2 cells with the learned potential PET-MAD, 64 runs (180 atoms): 2,666 to 7,675 s each on 4 vCPUs (AMD EPYC, Intel Xeon).", "r²SCAN relaxation, 128 runs (180 atoms): 144 to 955 s each on 16 vCPUs (AMD EPYC, Intel Xeon).", "HSE06 single point, 4 runs (180 atoms): 532 to 933 s each on 16 vCPUs (AMD EPYC)."]}